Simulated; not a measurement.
{"material": "amorphous N₃₈H₃₀B₁₇Si₁₅ at 1.950 g/cm³", "nominal_atomic_percent": {"B": 17.0, "H": 30.0, "N": 38.0, "Si": 15.0}, "how_its_cells_were_made": "Learned potentials (NEPs) cooled 6 melts of about 127 atoms (starting temperature 3800 to 4000 K) at 8.2 to 35 K/ps, at the stated density. Of several coolings of each, the amorphous one of lowest energy was annealed by the learned potential PET-MAD. The amorphous ones were 6 from the NEP fitted to PBEsol. VASP, in r²SCAN+rVV10 without spin, then relaxed each glass's atoms at 0 K. Springs hindered gas molecules from forming while it was hot. The density is an input. So fast a quench leaves far more dangling bonds than a real film has, and the composition may really crystallise or unmix.", "cell": "Number 2 of 6. One cell's values scatter about the glass's.", "atoms_in_the_cell": {"B": 21, "H": 38, "N": 49, "Si": 19}, "structure": {"method": "A learned potential's quench, last relaxed in r²SCAN+rVV10 by our DFT code.", "cubic_cell_side_angstrom": 10.815, "positions_angstrom": {"B": [[6.77, 7.07, 7.24], [0.19, 3.76, 6.17], [0.46, 2.45, 7.35], [0.23, 4.34, 8.76], [2.34, 5.36, 8.98], [5.6, 0.63, 0.76], [7.45, 4.78, 0.79], [3.77, 4.54, 0.07], [8.55, 10.62, 2.26], [2.15, 3.01, 9.49], [7.29, 7.07, 10.77], [4.77, 8.54, 6.84], [0.73, 1.0, 5.58], [9.23, 2.68, 8.64], [0.3, 6.94, 8.84], [1.72, 2.31, 3.5], [7.13, 9.61, 6.74], [7.15, 4.72, 3.61], [0.27, 9.52, 9.17], [4.51, 6.13, 6.42], [4.3, 9.37, 0.41]], "H": [[8.28, 1.16, 9.58], [0.12, 2.27, 0.19], [7.05, 8.98, 10.06], [0.24, 6.72, 6.02], [4.71, 6.16, 9.9], [5.91, 1.63, 4.11], [1.25, 4.35, 5.92], [5.27, 10.53, 6.58], [10.6, 10.31, 2.74], [0.14, 0.59, 9.91], [10.35, 7.67, 1.94], [7.15, 8.5, 3.95], [8.84, 4.64, 2.3], [8.15, 6.13, 2.27], [2.42, 3.38, 1.89], [4.0, 10.47, 9.42], [1.45, 8.69, 4.08], [1.06, 5.03, 3.44], [1.6, 6.6, 1.27], [10.81, 4.58, 0.74], [9.15, 6.81, 4.58], [3.33, 2.27, 0.08], [3.59, 7.44, 9.52], [6.21, 0.49, 9.63], [3.09, 9.79, 7.01], [10.08, 10.36, 5.12], [3.08, 6.04, 8.34], [8.77, 2.65, 1.9], [3.25, 1.6, 4.71], [5.18, 4.02, 3.93], [4.94, 3.85, 8.99], [8.94, 8.83, 1.24], [6.8, 5.78, 4.11], [3.44, 6.39, 5.93], [4.47, 6.19, 2.61], [7.68, 0.61, 2.44], [2.24, 2.11, 6.41], [4.37, 4.1, 6.09]], "N": [[8.22, 9.49, 1.48], [9.78, 0.07, 2.89], [5.94, 3.82, 3.3], [6.38, 9.0, 3.5], [9.97, 1.75, 7.84], [7.62, 8.17, 9.89], [8.65, 1.98, 4.69], [2.65, 0.0, 1.59], [4.0, 10.2, 3.6], [3.96, 3.63, 1.11], [1.74, 8.41, 3.15], [7.81, 5.72, 10.52], [7.27, 3.12, 6.35], [2.83, 4.27, 9.78], [4.51, 5.79, 0.01], [3.44, 9.86, 10.02], [1.51, 3.1, 2.33], [6.42, 7.39, 1.11], [5.93, 1.18, 10.32], [0.92, 5.64, 8.9], [2.66, 1.84, 10.22], [9.66, 6.93, 8.71], [5.19, 1.42, 1.89], [9.65, 2.84, 2.38], [5.52, 9.97, 0.82], [8.2, 2.17, 9.47], [0.66, 1.69, 4.28], [9.58, 4.15, 8.73], [7.58, 8.34, 7.23], [0.76, 10.59, 9.99], [7.31, 5.76, 7.65], [3.12, 2.01, 3.79], [5.88, 3.54, 8.74], [3.5, 8.93, 7.39], [6.03, 0.91, 4.83], [0.46, 5.86, 3.51], [4.98, 4.81, 6.47], [5.62, 9.64, 6.23], [1.53, 1.45, 6.7], [10.58, 10.77, 5.9], [7.86, 0.04, 6.74], [9.77, 9.71, 8.5], [1.05, 8.26, 9.0], [7.93, 5.14, 2.22], [9.87, 4.41, 5.53], [1.04, 3.16, 8.6], [3.77, 8.3, 1.25], [6.76, 3.54, 0.69], [5.35, 7.23, 6.88]], "Si": [[9.89, 1.64, 3.6], [6.4, 4.26, 7.28], [2.24, 0.29, 10.73], [8.73, 8.35, 8.56], [6.62, 8.97, 1.76], [0.14, 3.22, 1.32], [5.41, 3.2, 1.81], [8.6, 5.55, 8.9], [6.67, 2.7, 9.99], [4.77, 6.83, 1.32], [5.51, 10.14, 4.4], [8.34, 3.7, 5.01], [3.01, 9.29, 2.46], [2.79, 8.48, 8.93], [3.75, 0.88, 2.67], [10.33, 5.97, 4.95], [7.41, 1.47, 5.74], [0.83, 7.11, 2.42], [9.58, 0.18, 7.3]]}}, "density": {"method": "It's an input.", "g_per_cm3": 1.95}, "pressure": {"method": "The static pressure at that density, in r²SCAN+rVV10 by our DFT code.", "known_error": "It was within 1.5 GPa of VASP's in 19 films. It depends on the quench, and isn't a prediction of a deposited film's stress.", "gpa": -1.6}, "thermal_conductivity": {"method": "Calculated by the harmonic theory of Allen and Feldman, in r²SCAN+rVV10 without spin, by our plane-wave PAW DFT code. That relaxed the cell's atoms again at its volume, to 0.003 eV/Å, and found its force constants by perturbation theory, at 500 eV and the k-point (¼, ¼, ¼). They were interpolated to 4×4×4 wavevectors, with the long-ranged forces of the Born charges. A mode's diffusivity sums its couplings to the others by the heat flux, and we gave that sum's delta function a Gaussian's standard deviation of 1.9 meV, which is four spacings of the lower half of the modes. The modes have Bose–Einstein statistics, and the structure is frozen at every temperature. Anharmonicity, the long free paths of sound waves, any electrons' heat and a film's interfaces are left out.", "known_error": "It failed its check, and can read far too low. For 17 films of silicon nitride, silicon and carbon at room temperature, it gave a median 0.7 of the measured value, and 0.4 to 1.0 for eight in ten. It told them apart no better than one constant does. Hydrogenated silicon came out at a third of the measured value, and a bulk diamond-like carbon at under a tenth. Three carbon films read 0.8 to 1.5 at room temperature, and 0.4 to 0.9 at 100 K.", "at_300_k_w_per_m_k": 0.744, "along_x_y_and_z_at_300_k_w_per_m_k": [0.714, 0.905, 0.614], "by_temperature_w_per_m_k": {"100 K": 0.307, "150 K": 0.459, "200 K": 0.578, "250 K": 0.671, "300 K": 0.744, "400 K": 0.849, "500 K": 0.918, "600 K": 0.964}}, "dielectric_response": {"method": "Perturbation theory in r²SCAN+rVV10 by our DFT code, on a shifted 2×2×2 mesh, with the ions' part from the harmonic modes at Γ. One soft mode can dominate that part in a cell.", "known_error": "These weren't checked against measurements, and defect levels in a quenched cell's gap can inflate them. In 16 cells the electronic constant was a median 7% above that of a method in VASP, and the static one 11%.", "electronic_dielectric_constant": 3.27, "static_dielectric_constant": 5.3, "mean_born_charges_e": {"B": 1.78, "H": 0.09, "N": -1.97, "Si": 2.95}}, "run_times": ["r²SCAN+rVV10 relaxation, perturbation theory with a field and Allen–Feldman sums in our DFT code (127 atoms): 506 s on 16 vCPUs (AMD EPYC)."]}